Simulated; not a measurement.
{"material": "Ta on Ga₂AsP(001)", "family": "semiconductors under one contact", "design": {"semiconductor": "Ga2AsP", "face": "(001)", "contact": "Ta"}, "name": "Ta on Ga₂AsP(001)", "semiconductor": "Ga2AsP", "semiconductor_face": "(001)", "contact": "Ta", "contact_structure": "bcc", "contact_space_group": "Im-3m", "spin": "none, so any magnetic order is left out", "terminating_element": null, "segregated_element": null, "method": "Periodic cells of alternating semiconductor and contact, each with two interfaces and its own orientation of the contact, which takes the strain. The learned potential PET-MAD chose each cell's endings and arrangement. Our DFT code then relaxed all but the semiconductor's middle in r²SCAN (PAW, 480 eV). A barrier joins r²SCAN's Fermi level to the bulk's HSE06 band edges through the electrostatic potential in that middle, with spin–orbit coupling in the valence edge. It and the interface energy are means of the cell's two interfaces. The interface energy is against the bulk semiconductor and the strained contact, whose strain energy is the learned potential's, at the chemical potentials given, which are in the middle of any range that is left free, and against the pure element for any added atoms. That with no reservoir has each cell at the potentials that favour it least, of those that the two crystals allow with the difference between the two mixed elements held as given. A relaxation has settled once its forces are under 0.12 eV/Å and the next step promises under 0.03 eV, or once they are under 0.35 eV/Å and two steps have gained under 0.03 eV.", "check_against_measurements": {"summary": "The calculated electron barriers were compared with 84 published values, for cleanly laid metals and a few silicides on 16 semiconductors, and their difference between two semiconductors under one contact was 0.42 eV off (root mean square), or 0.38 eV without two partly finished cases. Diamond, SiC, GaN and ZnO were then set aside, as their barriers had been 0.6 to 1.2 eV off in separate checks of changing the contact, and on the other eleven it was 0.30 eV off, against 0.58 eV for predicting none, with barriers that were 0.16 eV too low on average, and nearly 0.4 eV on ZnS, ZnTe and CdTe. The difference between two contacts on one III–V crystal was worse than predicting none, and so was that between two nitrides or other such compounds on Si or Ge. On Ge, counting a later comparison, six of the seven contacts that were calculated under 0.35 eV measure 0.49 to 0.60. The ordered alloys, InAs, GaSb, AlSb, AlP, BP, BAs, BeTe, CdSe, the polar faces of CdS, compound contacts on any of these but Si and Ge, hole barriers, interface energies and the effect of changing the face are unchecked.", "properties": {"electron barrier": {"bar": "missed, with an error in a change of 0.42 eV, against a bar of 0.40 and 1.50 for predicting no change, once two partly finished cases are counted", "least_change_taken_as_resolved": "0.45 eV"}}, "failed": {"a barrier's change between two contacts on one III–V crystal": "an error in a change of 0.22 eV, against a bar of 0.40 and 0.17 for predicting no change", "a barrier's change between two nitrides or other such compounds on Si or Ge": "an error in a change of 0.36 eV, against a bar of 0.40 and 0.26 for predicting no change"}}, "notes": ["arsenic's chemical potential is against its layers as r²SCAN relaxed them, which lie much further apart than in grey arsenic", "every interface is clean and at 0 K; the search lets the outer 3 to 4 Å of each crystal mix, which for a reactive metal can take up most or all of the contact, as that may be only 11 Å thick", "the search is short and can miss the lowest arrangement, and the barriers have no image lowering or band bending", "the k-mesh is shifted to leave out the zone's centre, so states at a band's very edge aren't sampled; a negative barrier means that the Fermi level lies in the band, and its size is rough", "VASP supplied the band edges' small steps from the k-mesh to the true extrema, and the spin–orbit shift", "the two mixed elements' chemical potentials differ as the energies of formation of GaAs and GaP do, or as nearly as the contact allows", "Ga₂AsP is an ordered crystal, which stands for the alloy with equal parts"], "caution": "Some of these results are doubtful; see the notes after them.", "electron_barrier_eV": 1.12, "hole_barrier_eV": 0.69, "hse06_band_gap_eV": 1.81, "interface_energy_J_per_m2": 0.29, "interface_energy_with_no_reservoir_J_per_m2": 0.54, "values_are": "means over the cells", "cells_without_a_result": 0, "barrier_standard_error_eV": 0.07, "barrier_standard_error_is": "from the 0.14 eV by which such a contact's cells usually scatter", "chemical_potentials_against_the_elements_eV": {"Ga": -0.44, "As": -0.44, "P": -0.59, "Ta": 0.0}, "cells": [{"contact_face": "(100)", "contact_strains_percent": [6.4, 6.4], "area_angstrom2": 61.8, "formula": "As20Ga37P21Ta45", "electron_barrier_eV": 1.1, "hole_barrier_eV": 0.71, "interface_energy_J_per_m2": -0.17, "k_mesh": [4, 4, 1], "largest_force_eV_per_angstrom": 0.105, "relaxation_settled": true, "thickest_mixed_layer_angstrom": 0.0, "contact_atoms": 45, "contact_atoms_over_3.6_angstrom_from_the_semiconductors": 25, "structure_from_the_learned_potential": {"lattice_angstrom": [[7.861, 0.0, 0.0], [0.0, 7.861, 0.0], [-1.329, -3.27, 40.458]], "species": ["Ta", "Ta", "Ta", "Ta", "Ta", "Ta", "Ta", "Ta", "Ta", "Ta", "Ta", "Ta", "Ta", "Ta", "Ta", "P", "P", "P", "P", "Ga", "Ga", "Ga", "Ga", "Ga", "As", "As", "As", "As", "Ga", "Ga", "Ga", "Ga", "P", "P", "P", "P", "Ga", "Ga", "Ga", "Ga", "As", "As", "As", "As", "Ga", "Ga", "Ga", "Ga", "P", "P", "P", "P", "Ga", "Ga", "Ga", "Ga", "As", "As", "As", "As", "Ga", "Ga", "Ga", "Ga", "P", "P", "P", "P", "Ga", "Ga", "Ga", "Ga", "As", "As", "As", "As", "Ga", "Ga", "Ga", "Ga", "P", "P", "P", "P", "Ga", "Ga", "Ga", "Ga", "As", "As", "As", "As", "P", "Ta", "Ta", "Ta", "Ta", "Ta", "Ta", "Ta", "Ta", "Ta", "Ta", "Ta", "Ta", "Ta", "Ta", "Ta", "Ta", "Ta", "Ta", "Ta", "Ta", "Ta", "Ta", "Ta", "Ta", "Ta", "Ta", "Ta", "Ta", "Ta", "Ta"], "cartesian_positions_angstrom": [[0.503, 6.67, -17.122], [3.662, 0.404, -17.117], [2.092, 3.517, -17.113], [6.79, 1.958, -17.111], [5.236, 5.087, -17.108], [2.865, 5.872, -15.687], [1.288, 1.175, -15.636], [7.612, 4.299, -15.638], [6.029, 7.451, -15.6], [4.433, 2.759, -15.575], [6.86, 1.94, -13.971], [0.537, 6.676, -13.97], [5.224, 5.162, -13.942], [3.657, 0.345, -13.918], [2.052, 3.557, -13.792], [2.85, 5.926, -13.174], [7.486, 4.336, -13.103], [1.357, 1.143, -13.08], [6.03, 7.471, -13.0], [4.538, 2.72, -12.913], [7.838, 7.84, -11.307], [3.864, 0.156, -11.272], [3.385, 3.969, -11.107], [0.734, 3.895, -11.041], [3.918, 5.973, -9.813], [7.838, 1.929, -9.795], [0.08, 5.895, -9.777], [3.889, 2.005, -9.676], [5.908, 5.863, -8.37], [5.882, 1.982, -8.306], [1.923, 1.914, -8.265], [2.002, 5.943, -8.284], [5.901, -0.018, -6.995], [5.902, 3.938, -6.966], [1.962, 7.854, -6.912], [1.957, 3.932, -6.975], [0.0, 0.0, -5.61], [7.861, 3.931, -5.61], [3.93, 7.862, -5.61], [3.93, 3.931, -5.61], [0.0, 1.965, -4.171], [0.0, 5.896, -4.171], [3.93, 1.965, -4.171], [3.93, 5.896, -4.171], [5.896, 1.965, -2.731], [5.896, 5.896, -2.731], [1.965, 1.965, -2.731], [1.965, 5.896, -2.731], [5.896, 0.0, -1.39], [5.896, 3.931, -1.39], [1.965, 7.862, -1.39], [1.965, 3.931, -1.39], [0.0, 0.0, -0.048], [7.861, 3.931, -0.048], [3.93, 7.862, -0.048], [3.93, 3.931, -0.048], [0.0, 1.965, 1.39], [0.0, 5.896, 1.39], [3.93, 1.965, 1.39], [3.93, 5.896, 1.39], [5.896, 1.965, 2.83], [5.896, 5.896, 2.83], [1.965, 1.965, 2.83], [1.965, 5.896, 2.83], [5.896, 0.0, 4.172], [5.896, 3.931, 4.172], [1.965, 7.862, 4.172], [1.965, 3.931, 4.172], [0.0, 0.0, 5.513], [7.861, 3.931, 5.513], [3.93, 7.862, 5.513], [3.93, 3.931, 5.513], [-0.005, 1.963, 6.899], [0.002, 5.897, 6.978], [3.931, 1.962, 6.966], [3.932, 5.898, 6.975], [1.911, 2.012, 8.35], [5.946, 1.91, 8.361], [5.893, 5.911, 8.426], [1.973, 5.899, 8.427], [5.893, 3.874, 9.67], [1.946, 0.064, 9.682], [1.893, 3.931, 9.808], [5.964, 7.862, 9.841], [3.934, 3.242, 10.853], [3.914, 0.668, 10.881], [7.727, 3.789, 11.194], [0.108, 0.096, 11.249], [7.806, 5.776, 12.869], [3.107, 7.296, 12.982], [1.538, 2.585, 13.013], [4.679, 4.262, 13.023], [6.246, 1.072, 13.204], [3.932, 1.823, 13.975], [0.704, 0.274, 13.966], [7.032, 3.373, 13.98], [5.496, 6.596, 14.047], [2.289, 4.985, 14.057], [7.819, 5.759, 15.625], [3.123, 7.354, 15.674], [1.544, 2.617, 15.689], [4.662, 4.183, 15.693], [6.245, 1.058, 15.736], [2.316, 4.985, 17.169], [5.469, 6.539, 17.175], [0.759, 0.256, 17.175], [7.038, 3.42, 17.175], [3.884, 1.835, 17.18], [7.826, 5.765, 18.728], [4.682, 4.193, 18.731], [1.534, 2.621, 18.732], [6.255, 1.048, 18.737], [3.108, 7.336, 18.726], [0.755, 0.259, 20.252], [5.468, 6.549, 20.258], [2.325, 4.98, 20.252], [7.04, 3.408, 20.259], [3.895, 1.832, 20.262], [1.543, 2.62, 21.78], [6.257, 1.042, 21.779], [3.111, 7.332, 21.798], [7.831, 5.765, 21.785], [4.681, 4.191, 21.785]]}, "structure_relaxed_in_r2scan": {"lattice_angstrom": [[7.861, 0.0, 0.0], [0.0, 7.861, 0.0], [-1.344, -3.262, 40.357]], "species": ["Ta", "Ta", "Ta", "Ta", "Ta", "Ta", "Ta", "Ta", "Ta", "Ta", "Ta", "Ta", "Ta", "Ta", "Ta", "P", "P", "P", "P", "Ga", "Ga", "Ga", "Ga", "Ga", "As", "As", "As", "As", "Ga", "Ga", "Ga", "Ga", "P", "P", "P", "P", "Ga", "Ga", "Ga", "Ga", "As", "As", "As", "As", "Ga", "Ga", "Ga", "Ga", "P", "P", "P", "P", "Ga", "Ga", "Ga", "Ga", "As", "As", "As", "As", "Ga", "Ga", "Ga", "Ga", "P", "P", "P", "P", "Ga", "Ga", "Ga", "Ga", "As", "As", "As", "As", "Ga", "Ga", "Ga", "Ga", "P", "P", "P", "P", "Ga", "Ga", "Ga", "Ga", "As", "As", "As", "As", "P", "Ta", "Ta", "Ta", "Ta", "Ta", "Ta", "Ta", "Ta", "Ta", "Ta", "Ta", "Ta", "Ta", "Ta", "Ta", "Ta", "Ta", "Ta", "Ta", "Ta", "Ta", "Ta", "Ta", "Ta", "Ta", "Ta", "Ta", "Ta", "Ta", "Ta"], "cartesian_positions_angstrom": [[0.508, 6.668, -17.14], [3.675, 0.407, -17.112], [2.094, 3.523, -17.112], [6.805, 1.966, -17.125], [5.246, 5.097, -17.124], [2.88, 5.87, -15.699], [1.3, 1.179, -15.636], [7.596, 4.31, -15.652], [6.03, 7.475, -15.598], [4.44, 2.774, -15.609], [6.872, 1.946, -14.001], [0.528, 6.65, -14.008], [5.223, 5.17, -13.965], [3.659, 0.362, -13.928], [2.05, 3.534, -13.846], [2.83, 5.92, -13.171], [7.496, 4.328, -13.105], [1.367, 1.15, -13.053], [6.023, 7.495, -12.968], [4.532, 2.745, -12.917], [7.845, 7.826, -11.301], [3.856, 0.143, -11.271], [3.348, 3.947, -11.122], [0.763, 3.897, -11.045], [3.923, 5.96, -9.824], [7.82, 1.933, -9.8], [0.073, 5.886, -9.766], [3.88, 1.993, -9.658], [5.895, 5.876, -8.363], [5.883, 1.987, -8.293], [1.91, 1.907, -8.264], [2.01, 5.945, -8.285], [5.901, -0.012, -6.983], [5.903, 3.945, -6.959], [1.96, 7.852, -6.905], [1.955, 3.931, -6.974], [0.0, 0.0, -5.61], [7.861, 3.931, -5.61], [3.93, 7.862, -5.61], [3.93, 3.931, -5.61], [0.0, 1.965, -4.171], [0.0, 5.896, -4.171], [3.93, 1.965, -4.171], [3.93, 5.896, -4.171], [5.896, 1.965, -2.731], [5.896, 5.896, -2.731], [1.965, 1.965, -2.731], [1.965, 5.896, -2.731], [5.896, 0.0, -1.39], [5.896, 3.931, -1.39], [1.965, 7.862, -1.39], [1.965, 3.931, -1.39], [0.0, 0.0, -0.048], [7.861, 3.931, -0.048], [3.93, 7.862, -0.048], [3.93, 3.931, -0.048], [0.0, 1.965, 1.39], [0.0, 5.896, 1.39], [3.93, 1.965, 1.39], [3.93, 5.896, 1.39], [5.896, 1.965, 2.83], [5.896, 5.896, 2.83], [1.965, 1.965, 2.83], [1.965, 5.896, 2.83], [5.896, 0.0, 4.172], [5.896, 3.931, 4.172], [1.965, 7.862, 4.172], [1.965, 3.931, 4.172], [0.0, 0.0, 5.513], [7.861, 3.931, 5.513], [3.93, 7.862, 5.513], [3.93, 3.931, 5.513], [-0.005, 1.962, 6.902], [-0.002, 5.896, 6.98], [3.923, 1.961, 6.973], [3.923, 5.897, 6.971], [1.902, 2.011, 8.37], [5.944, 1.9, 8.367], [5.883, 5.93, 8.428], [1.968, 5.866, 8.44], [5.845, 3.884, 9.644], [1.974, 0.041, 9.678], [1.834, 3.912, 9.845], [5.99, 7.864, 9.86], [3.898, 3.234, 10.867], [3.933, 0.656, 10.91], [7.607, 3.748, 11.237], [0.179, 0.102, 11.274], [7.823, 5.79, 12.893], [3.104, 7.319, 13.002], [1.565, 2.616, 13.032], [4.698, 4.266, 13.006], [6.248, 1.068, 13.199], [3.927, 1.842, 14.039], [0.73, 0.306, 14.002], [7.032, 3.371, 13.991], [5.502, 6.61, 14.053], [2.297, 4.982, 14.076], [7.826, 5.766, 15.66], [3.126, 7.365, 15.712], [1.556, 2.624, 15.737], [4.669, 4.194, 15.711], [6.238, 1.049, 15.767], [2.32, 4.994, 17.213], [5.466, 6.542, 17.221], [0.76, 0.256, 17.204], [7.037, 3.431, 17.215], [3.889, 1.844, 17.217], [7.827, 5.768, 18.724], [4.678, 4.2, 18.742], [1.525, 2.634, 18.735], [6.258, 1.054, 18.744], [3.115, 7.349, 18.74], [0.754, 0.268, 20.218], [5.465, 6.553, 20.229], [2.318, 4.992, 20.209], [7.034, 3.416, 20.234], [3.893, 1.844, 20.229], [1.538, 2.631, 21.711], [6.256, 1.052, 21.695], [3.106, 7.333, 21.728], [7.825, 5.775, 21.706], [4.667, 4.21, 21.705]]}}, {"contact_face": "(211)", "contact_strains_percent": [-0.9, -2.9], "area_angstrom2": 77.2, "formula": "As25Ga45P25Ta53", "electron_barrier_eV": 1.21, "hole_barrier_eV": 0.6, "interface_energy_J_per_m2": 0.37, "k_mesh": [6, 2, 1], "largest_force_eV_per_angstrom": 0.086, "relaxation_settled": true, "thickest_mixed_layer_angstrom": 2.5, "contact_atoms": 53, "contact_atoms_over_3.6_angstrom_from_the_semiconductors": 22, "structure_from_the_learned_potential": {"lattice_angstrom": [[3.93, 3.931, 0.0], [-11.791, 7.861, 0.0], [4.557, -1.832, 38.393]], "species": ["Ta", "Ta", "Ta", "Ta", "Ta", "Ta", "Ta", "Ta", "Ta", "Ta", "Ta", "Ta", "P", "P", "Ta", "Ta", "Ta", "Ta", "P", "P", "P", "Ta", "Ga", "Ta", "Ga", "Ga", "Ga", "Ga", "As", "As", "As", "As", "As", "Ga", "Ga", "Ga", "Ga", "Ga", "P", "P", "P", "P", "P", "Ga", "Ga", "Ga", "Ga", "Ga", "As", "As", "As", "As", "As", "Ga", "Ga", "Ga", "Ga", "Ga", "P", "P", "P", "P", "P", "Ga", "Ga", "Ga", "Ga", "Ga", "As", "As", "As", "As", "As", "Ga", "Ga", "Ga", "Ga", "Ga", "P", "P", "P", "P", "P", "Ga", "Ga", "Ga", "Ga", "Ga", "As", "As", "As", "As", "As", "Ga", "Ga", "Ga", "Ga", "Ga", "P", "P", "P", "P", "P", "Ga", "Ga", "Ga", "Ga", "Ga", "Ta", "As", "As", "As", "Ta", "Ta", "Ta", "Ta", "As", "As", "Ta", "Ta", "Ta", "Ta", "Ta", "Ta", "Ta", "Ta", "Ta", "Ta", "Ta", "Ta", "Ta", "Ta", "Ta", "Ta", "Ta", "Ta", "Ta", "Ta", "Ta", "Ta", "Ta", "Ta", "Ta", "Ta", "Ta", "Ta", "Ta", "Ta"], "cartesian_positions_angstrom": [[1.712, 2.154, -16.608], [-4.911, 8.713, -16.521], [-6.818, 6.773, -16.505], [3.65, 4.054, -16.479], [-3.7, 3.426, -16.39], [-1.66, 5.314, -16.383], [-1.382, 2.339, -15.198], [-2.689, 7.806, -15.17], [0.587, 4.263, -15.004], [-4.585, 5.747, -14.999], [-7.844, 8.959, -14.997], [-9.764, 6.978, -14.956], [0.989, 1.445, -14.402], [-7.207, 6.344, -14.047], [-0.591, 6.691, -13.744], [-5.264, 8.201, -13.666], [3.046, 3.647, -13.654], [-2.34, 4.487, -13.566], [-3.192, 6.803, -12.972], [-2.434, 1.723, -12.944], [-6.857, 10.002, -12.833], [-0.147, 2.361, -12.387], [-9.512, 9.149, -12.064], [-7.371, 7.697, -11.901], [-0.668, 4.882, -11.538], [-3.762, 4.084, -11.267], [-7.952, 11.671, -11.05], [-4.529, 7.794, -11.028], [-7.801, 5.982, -9.912], [0.022, 2.064, -9.794], [-7.775, 9.58, -9.799], [-4.001, 5.9, -9.651], [0.008, 6.141, -9.634], [-5.81, 9.842, -8.358], [-9.767, 9.764, -8.354], [-5.972, 5.869, -8.27], [-1.92, 1.939, -8.291], [-1.988, 5.952, -8.268], [-9.828, 7.842, -6.966], [-5.92, 3.944, -6.905], [-5.888, 7.876, -6.975], [1.982, 3.886, -6.983], [-1.957, 3.934, -6.966], [-7.861, 7.862, -5.61], [-3.93, 3.931, -5.61], [-3.93, 7.862, -5.61], [0.0, 0.0, -5.61], [0.0, 3.931, -5.61], [-7.861, 9.827, -4.171], [-3.93, 5.896, -4.171], [-7.861, 5.896, -4.171], [0.0, 1.965, -4.171], [0.0, 5.896, -4.171], [-9.826, 9.827, -2.731], [-5.896, 5.896, -2.731], [-5.896, 9.827, -2.731], [-1.965, 1.965, -2.731], [-1.965, 5.896, -2.731], [-9.826, 7.862, -1.39], [-5.896, 3.931, -1.39], [-5.896, 7.862, -1.39], [1.965, 3.931, -1.39], [-1.965, 3.931, -1.39], [-7.861, 7.862, -0.048], [-3.93, 3.931, -0.048], [-3.93, 7.862, -0.048], [0.0, 0.0, -0.048], [0.0, 3.931, -0.048], [-7.861, 9.827, 1.39], [-3.93, 5.896, 1.39], [-7.861, 5.896, 1.39], [0.0, 1.965, 1.39], [0.0, 5.896, 1.39], [-9.826, 9.827, 2.83], [-5.896, 5.896, 2.83], [-5.896, 9.827, 2.83], [-1.965, 1.965, 2.83], [-1.965, 5.896, 2.83], [-9.826, 7.862, 4.172], [-5.896, 3.931, 4.172], [-5.896, 7.862, 4.172], [1.965, 3.931, 4.172], [-1.965, 3.931, 4.172], [-7.861, 7.862, 5.513], [-3.93, 3.931, 5.513], [-3.93, 7.862, 5.513], [0.0, 0.0, 5.513], [0.0, 3.931, 5.513], [-7.842, 9.81, 6.938], [-3.925, 5.888, 6.924], [-7.848, 5.906, 6.977], [0.011, 1.962, 6.981], [-0.066, 5.912, 6.938], [-2.038, 2.014, 8.336], [-5.841, 5.884, 8.387], [-5.908, 9.835, 8.404], [-9.762, 9.791, 8.41], [-2.021, 5.93, 8.42], [1.967, 3.954, 9.614], [-5.716, 7.872, 9.704], [-2.017, 3.982, 9.753], [-2.005, 7.87, 9.789], [-9.82, 7.815, 9.869], [0.022, 3.346, 10.818], [-7.626, 7.293, 10.901], [-3.962, 3.794, 11.134], [-0.325, 0.856, 11.183], [-3.85, 8.36, 11.3], [-9.958, 7.527, 12.458], [0.977, 4.971, 12.656], [-7.649, 9.26, 12.656], [-4.896, 5.795, 12.662], [-7.57, 6.244, 13.463], [-5.484, 8.182, 13.618], [2.898, 3.497, 13.663], [-4.253, 3.039, 13.707], [-2.069, 4.833, 14.018], [0.87, 1.533, 14.122], [-3.241, 7.124, 14.908], [-1.875, 2.016, 14.977], [0.161, 3.962, 15.057], [-8.516, 8.455, 15.062], [-6.574, 10.458, 15.054], [-5.324, 5.204, 15.101], [-8.177, 5.522, 16.301], [-6.209, 7.497, 16.32], [-0.986, 6.208, 16.365], [2.295, 2.872, 16.453], [-2.965, 4.207, 16.444], [0.264, 0.899, 16.571], [-3.955, 6.499, 17.716], [-7.234, 9.757, 17.776], [1.301, 5.205, 17.761], [-5.921, 4.52, 17.781], [-9.198, 7.782, 17.81], [-0.659, 3.24, 17.78], [-4.887, 8.811, 19.102], [-0.384, 0.249, 19.245], [-3.612, 3.583, 19.163], [-6.861, 6.838, 19.135], [1.588, 2.217, 19.226], [-1.642, 5.55, 19.125], [-9.848, 7.147, 20.592], [-1.327, 2.615, 20.535], [-4.572, 5.856, 20.554], [-7.875, 9.108, 20.522], [0.651, 4.57, 20.581], [-2.617, 7.83, 20.571]]}, "structure_relaxed_in_r2scan": {"lattice_angstrom": [[3.93, 3.931, 0.0], [-11.791, 7.861, 0.0], [4.591, -1.808, 38.353]], "species": ["Ta", "Ta", "Ta", "Ta", "Ta", "Ta", "Ta", "Ta", "Ta", "Ta", "Ta", "Ta", "P", "P", "Ta", "Ta", "Ta", "Ta", "P", "P", "P", "Ta", "Ga", "Ta", "Ga", "Ga", "Ga", "Ga", "As", "As", "As", "As", "As", "Ga", "Ga", "Ga", "Ga", "Ga", "P", "P", "P", "P", "P", "Ga", "Ga", "Ga", "Ga", "Ga", "As", "As", "As", "As", "As", "Ga", "Ga", "Ga", "Ga", "Ga", "P", "P", "P", "P", "P", "Ga", "Ga", "Ga", "Ga", "Ga", "As", "As", "As", "As", "As", "Ga", "Ga", "Ga", "Ga", "Ga", "P", "P", "P", "P", "P", "Ga", "Ga", "Ga", "Ga", "Ga", "As", "As", "As", "As", "As", "Ga", "Ga", "Ga", "Ga", "Ga", "P", "P", "P", "P", "P", "Ga", "Ga", "Ga", "Ga", "Ga", "Ta", "As", "As", "As", "Ta", "Ta", "Ta", "Ta", "As", "As", "Ta", "Ta", "Ta", "Ta", "Ta", "Ta", "Ta", "Ta", "Ta", "Ta", "Ta", "Ta", "Ta", "Ta", "Ta", "Ta", "Ta", "Ta", "Ta", "Ta", "Ta", "Ta", "Ta", "Ta", "Ta", "Ta", "Ta", "Ta", "Ta", "Ta"], "cartesian_positions_angstrom": [[1.702, 2.166, -16.595], [-4.887, 8.742, -16.489], [-6.806, 6.791, -16.509], [3.649, 4.069, -16.477], [-3.666, 3.446, -16.4], [-1.632, 5.342, -16.372], [-1.371, 2.368, -15.18], [-2.667, 7.794, -15.149], [0.61, 4.26, -14.975], [-4.587, 5.735, -14.968], [-7.874, 8.961, -15.038], [-9.779, 6.986, -14.976], [0.981, 1.455, -14.407], [-7.212, 6.281, -14.076], [-0.586, 6.716, -13.724], [-5.302, 8.203, -13.688], [3.068, 3.685, -13.648], [-2.358, 4.511, -13.539], [-3.199, 6.828, -12.929], [-2.413, 1.769, -12.947], [-6.925, 9.937, -12.88], [-0.121, 2.28, -12.354], [-9.45, 9.144, -12.204], [-7.385, 7.638, -11.935], [-0.564, 4.803, -11.575], [-3.656, 4.113, -11.203], [-7.925, 11.66, -11.031], [-4.61, 7.783, -11.028], [-7.804, 5.952, -9.913], [0.016, 2.077, -9.765], [-7.77, 9.561, -9.812], [-4.008, 5.92, -9.631], [-0.0, 6.109, -9.666], [-5.816, 9.84, -8.348], [-9.748, 9.774, -8.338], [-5.978, 5.858, -8.263], [-1.936, 1.964, -8.278], [-1.99, 5.964, -8.265], [-9.827, 7.845, -6.96], [-5.916, 3.943, -6.898], [-5.894, 7.869, -6.969], [1.982, 3.9, -6.979], [-1.962, 3.952, -6.959], [-7.861, 7.862, -5.61], [-3.93, 3.931, -5.61], [-3.93, 7.862, -5.61], [0.0, 0.0, -5.61], [0.0, 3.931, -5.61], [-7.861, 9.827, -4.171], [-3.93, 5.896, -4.171], [-7.861, 5.896, -4.171], [0.0, 1.965, -4.171], [0.0, 5.896, -4.171], [-9.826, 9.827, -2.731], [-5.896, 5.896, -2.731], [-5.896, 9.827, -2.731], [-1.965, 1.965, -2.731], [-1.965, 5.896, -2.731], [-9.826, 7.862, -1.39], [-5.896, 3.931, -1.39], [-5.896, 7.862, -1.39], [1.965, 3.931, -1.39], [-1.965, 3.931, -1.39], [-7.861, 7.862, -0.048], [-3.93, 3.931, -0.048], [-3.93, 7.862, -0.048], [0.0, 0.0, -0.048], [0.0, 3.931, -0.048], [-7.861, 9.827, 1.39], [-3.93, 5.896, 1.39], [-7.861, 5.896, 1.39], [0.0, 1.965, 1.39], [0.0, 5.896, 1.39], [-9.826, 9.827, 2.83], [-5.896, 5.896, 2.83], [-5.896, 9.827, 2.83], [-1.965, 1.965, 2.83], [-1.965, 5.896, 2.83], [-9.826, 7.862, 4.172], [-5.896, 3.931, 4.172], [-5.896, 7.862, 4.172], [1.965, 3.931, 4.172], [-1.965, 3.931, 4.172], [-7.861, 7.862, 5.513], [-3.93, 3.931, 5.513], [-3.93, 7.862, 5.513], [0.0, 0.0, 5.513], [0.0, 3.931, 5.513], [-7.845, 9.808, 6.929], [-3.922, 5.884, 6.933], [-7.854, 5.904, 6.979], [0.016, 1.963, 6.98], [-0.06, 5.909, 6.937], [-2.029, 1.998, 8.335], [-5.843, 5.86, 8.396], [-5.923, 9.818, 8.406], [-9.757, 9.778, 8.409], [-2.009, 5.909, 8.427], [1.973, 3.939, 9.611], [-5.743, 7.853, 9.707], [-2.009, 3.953, 9.755], [-2.0, 7.843, 9.811], [-9.846, 7.809, 9.846], [0.034, 3.317, 10.837], [-7.673, 7.287, 10.86], [-3.938, 3.788, 11.137], [-0.347, 0.815, 11.192], [-3.862, 8.278, 11.3], [-9.935, 7.53, 12.471], [0.988, 4.967, 12.658], [-7.664, 9.281, 12.635], [-4.938, 5.86, 12.569], [-7.563, 6.289, 13.434], [-5.48, 8.246, 13.613], [2.893, 3.499, 13.691], [-4.304, 3.008, 13.699], [-2.162, 4.839, 14.032], [0.848, 1.547, 14.122], [-3.239, 7.173, 14.898], [-1.902, 2.011, 14.972], [0.105, 3.963, 15.051], [-8.53, 8.478, 15.08], [-6.588, 10.481, 15.034], [-5.277, 5.226, 15.054], [-8.2, 5.55, 16.287], [-6.202, 7.495, 16.323], [-0.998, 6.202, 16.359], [2.247, 2.891, 16.432], [-2.976, 4.204, 16.482], [0.259, 0.893, 16.576], [-3.954, 6.534, 17.716], [-7.248, 9.767, 17.724], [1.292, 5.216, 17.786], [-5.907, 4.548, 17.753], [-9.2, 7.784, 17.822], [-0.651, 3.235, 17.808], [-4.885, 8.831, 19.068], [-0.362, 0.286, 19.245], [-3.594, 3.598, 19.17], [-6.854, 6.854, 19.105], [1.608, 2.249, 19.205], [-1.624, 5.571, 19.089], [-9.825, 7.177, 20.575], [-1.281, 2.64, 20.544], [-4.546, 5.906, 20.486], [-7.863, 9.141, 20.486], [0.69, 4.608, 20.549], [-2.58, 7.865, 20.526]]}}, {"contact_face": "(211)", "contact_strains_percent": [1.9, -2.9], "area_angstrom2": 92.7, "formula": "As29Ga54P31Ta72", "electron_barrier_eV": 1.03, "hole_barrier_eV": 0.78, "interface_energy_J_per_m2": 0.5, "k_mesh": [6, 2, 1], "largest_force_eV_per_angstrom": 0.061, "relaxation_settled": true, "thickest_mixed_layer_angstrom": 2.2, "contact_atoms": 72, "contact_atoms_over_3.6_angstrom_from_the_semiconductors": 40, "structure_from_the_learned_potential": {"lattice_angstrom": [[3.93, 3.931, 0.0], [-11.791, 11.792, 0.0], [0.06, -2.705, 39.82]], "species": ["Ta", "Ta", "Ta", "Ta", "Ta", "Ta", "Ta", "Ta", "Ta", "Ta", "Ta", "Ta", "Ta", "Ta", "P", "Ta", "Ta", "Ta", "Ta", "Ta", "Ta", "P", "P", "P", "P", "Ta", "P", "Ta", "Ga", "Ga", "Ga", "Ga", "Ga", "Ga", "As", "As", "As", "As", "As", "As", "Ga", "Ga", "Ga", "Ga", "Ga", "Ga", "P", "P", "P", "P", "P", "P", "Ga", "Ga", "Ga", "Ga", "Ga", "Ga", "As", "As", "As", "As", "As", "As", "Ga", "Ga", "Ga", "Ga", "Ga", "Ga", "P", "P", "P", "P", "P", "P", "Ga", "Ga", "Ga", "Ga", "Ga", "Ga", "As", "As", "As", "As", "As", "As", "Ga", "Ga", "Ga", "Ga", "Ga", "Ga", "P", "P", "P", "P", "P", "P", "Ga", "Ga", "Ga", "Ga", "Ga", "Ga", "As", "As", "As", "As", "As", "As", "Ga", "Ga", "Ga", "Ga", "Ga", "Ga", "P", "P", "P", "P", "P", "P", "Ga", "Ga", "Ga", "Ga", "Ga", "Ga", "Ta", "As", "As", "As", "As", "As", "P", "Ta", "Ta", "Ta", "Ta", "Ta", "Ta", "Ta", "Ta", "Ta", "Ta", "Ta", "Ta", "Ta", "Ta", "Ta", "Ta", "Ta", "Ta", "Ta", "Ta", "Ta", "Ta", "Ta", "Ta", "Ta", "Ta", "Ta", "Ta", "Ta", "Ta", "Ta", "Ta", "Ta", "Ta", "Ta", "Ta", "Ta", "Ta", "Ta", "Ta", "Ta", "Ta", "Ta", "Ta", "Ta", "Ta", "Ta", "Ta", "Ta"], "cartesian_positions_angstrom": [[2.952, 4.29, -16.734], [-9.947, 11.557, -16.525], [-7.163, 11.054, -16.394], [-4.349, 10.453, -16.326], [0.17, 4.822, -16.42], [-5.467, 5.918, -16.297], [-2.649, 5.307, -16.254], [1.51, 2.226, -15.399], [-3.002, 7.77, -15.071], [-1.23, 2.691, -15.183], [-8.602, 9.044, -15.054], [-5.825, 8.418, -14.952], [-7.543, 13.553, -15.024], [-0.141, 7.121, -14.896], [0.063, 0.372, -14.532], [-3.446, 10.221, -13.732], [-4.551, 5.719, -13.682], [-6.299, 11.042, -13.689], [1.311, 4.424, -13.758], [-9.363, 11.622, -13.638], [-1.708, 5.023, -13.534], [-9.292, 14.025, -13.01], [-2.368, 2.724, -12.88], [-6.114, 13.342, -12.879], [-2.006, 7.618, -12.76], [0.052, 2.005, -12.633], [-5.633, 7.603, -12.47], [-7.621, 9.056, -12.324], [-7.634, 15.248, -11.645], [-5.013, 10.76, -11.466], [-3.778, 4.196, -11.417], [-7.863, 11.675, -11.274], [-0.096, 4.309, -11.267], [-3.742, 7.708, -11.014], [-0.022, 2.059, -9.951], [-7.871, 9.609, -9.766], [-0.016, 6.148, -9.787], [-7.823, 13.647, -9.792], [-3.959, 9.692, -9.619], [-3.867, 5.809, -9.591], [1.929, 1.992, -8.424], [-1.938, 2.01, -8.397], [-9.819, 9.789, -8.32], [-5.962, 9.76, -8.25], [-5.866, 5.941, -8.254], [-1.897, 5.933, -8.224], [-5.902, 11.764, -6.957], [-9.835, 11.805, -7.019], [-1.97, 7.896, -6.928], [-5.911, 7.848, -6.897], [1.969, 3.951, -7.031], [-1.934, 3.928, -6.961], [-7.861, 7.862, -5.61], [-7.861, 11.792, -5.61], [-3.93, 3.931, -5.61], [-3.93, 7.862, -5.61], [0.0, 0.0, -5.61], [0.0, 3.931, -5.61], [-7.861, 9.827, -4.171], [-7.861, 13.758, -4.171], [-3.93, 5.896, -4.171], [-3.93, 9.827, -4.171], [0.0, 1.965, -4.171], [0.0, 5.896, -4.171], [-5.896, 13.758, -2.731], [-9.826, 13.758, -2.731], [-1.965, 9.827, -2.731], [-5.896, 9.827, -2.731], [1.965, 5.896, -2.731], [-1.965, 5.896, -2.731], [-5.896, 11.792, -1.39], [-9.826, 11.792, -1.39], [-1.965, 7.862, -1.39], [-5.896, 7.862, -1.39], [1.965, 3.931, -1.39], [-1.965, 3.931, -1.39], [-7.861, 7.862, -0.048], [-7.861, 11.792, -0.048], [-3.93, 3.931, -0.048], [-3.93, 7.862, -0.048], [0.0, 0.0, -0.048], [0.0, 3.931, -0.048], [-7.861, 9.827, 1.39], [-7.861, 13.758, 1.39], [-3.93, 5.896, 1.39], [-3.93, 9.827, 1.39], [0.0, 1.965, 1.39], [0.0, 5.896, 1.39], [-5.896, 13.758, 2.83], [-9.826, 13.758, 2.83], [-1.965, 9.827, 2.83], [-5.896, 9.827, 2.83], [1.965, 5.896, 2.83], [-1.965, 5.896, 2.83], [-5.896, 11.792, 4.172], [-9.826, 11.792, 4.172], [-1.965, 7.862, 4.172], [-5.896, 7.862, 4.172], [1.965, 3.931, 4.172], [-1.965, 3.931, 4.172], [-7.861, 7.862, 5.513], [-7.861, 11.792, 5.513], [-3.93, 3.931, 5.513], [-3.93, 7.862, 5.513], [0.0, 0.0, 5.513], [0.0, 3.931, 5.513], [-7.945, 9.826, 6.903], [-7.897, 13.761, 6.947], [-3.881, 5.892, 6.983], [-3.896, 9.82, 6.958], [-0.009, 1.959, 6.977], [0.037, 5.904, 6.969], [-5.967, 9.852, 8.241], [-9.889, 9.85, 8.385], [-1.895, 5.913, 8.425], [-5.835, 5.927, 8.425], [-9.839, 13.733, 8.408], [1.98, 5.885, 8.448], [-5.901, 7.966, 9.65], [-5.988, 11.758, 9.646], [-1.886, 3.951, 9.783], [-9.801, 11.772, 9.761], [1.977, 3.885, 9.814], [-1.876, 7.862, 9.896], [-3.973, 11.272, 10.734], [-3.961, 8.811, 10.826], [-7.82, 11.267, 11.108], [-3.698, 4.708, 11.159], [-7.819, 15.596, 11.171], [0.035, 3.986, 11.257], [-2.327, 7.209, 12.443], [-4.923, 7.625, 12.873], [-7.33, 13.071, 12.859], [-0.834, 2.03, 12.865], [0.16, 6.676, 12.931], [-8.169, 8.199, 13.049], [-9.943, 13.464, 13.029], [-2.834, 9.658, 13.75], [-8.421, 10.779, 13.751], [-1.15, 4.591, 13.79], [-3.953, 5.248, 13.808], [1.607, 4.066, 13.795], [-11.26, 11.485, 13.823], [-5.714, 10.046, 13.933], [-1.489, 7.085, 15.18], [-6.013, 12.63, 15.142], [1.324, 6.515, 15.242], [-8.796, 13.256, 15.223], [0.21, 2.068, 15.259], [-4.226, 7.612, 15.352], [-7.102, 8.088, 15.377], [-7.478, 10.61, 16.492], [-0.179, 4.492, 16.519], [-2.971, 5.011, 16.554], [-4.691, 10.022, 16.571], [-1.85, 9.483, 16.574], [2.635, 3.924, 16.496], [-10.27, 11.171, 16.488], [-0.532, 6.911, 17.945], [-1.664, 2.441, 17.938], [-3.314, 7.433, 18.014], [-5.027, 12.494, 17.904], [-6.13, 7.988, 18.02], [-7.824, 13.076, 17.863], [1.157, 1.877, 17.893], [-2.041, 4.864, 19.348], [0.746, 4.335, 19.29], [-4.839, 5.397, 19.369], [-6.527, 10.458, 19.293], [-3.714, 9.891, 19.346], [-9.33, 11.032, 19.201], [3.566, 3.777, 19.197], [0.393, 6.739, 20.739], [-0.749, 2.29, 20.654], [-2.392, 7.297, 20.748], [-8.008, 8.418, 20.666], [-5.193, 7.866, 20.732], [-6.883, 12.925, 20.553], [-9.728, 13.53, 20.495], [-1.114, 4.682, 22.142], [1.676, 4.172, 22.01], [-3.921, 5.264, 22.1], [-5.587, 10.336, 22.053], [-2.79, 9.78, 22.106], [-8.39, 10.883, 21.936], [-11.225, 11.501, 21.818]]}, "structure_relaxed_in_r2scan": {"lattice_angstrom": [[3.93, 3.931, 0.0], [-11.791, 11.792, 0.0], [0.063, -2.741, 39.805]], "species": ["Ta", "Ta", "Ta", "Ta", "Ta", "Ta", "Ta", "Ta", "Ta", "Ta", "Ta", "Ta", "Ta", "Ta", "P", "Ta", "Ta", "Ta", "Ta", "Ta", "Ta", "P", "P", "P", "P", "Ta", "P", "Ta", "Ga", "Ga", "Ga", "Ga", "Ga", "Ga", "As", "As", "As", "As", "As", "As", "Ga", "Ga", "Ga", "Ga", "Ga", "Ga", "P", "P", "P", "P", "P", "P", "Ga", "Ga", "Ga", "Ga", "Ga", "Ga", "As", "As", "As", "As", "As", "As", "Ga", "Ga", "Ga", "Ga", "Ga", "Ga", "P", "P", "P", "P", "P", "P", "Ga", "Ga", "Ga", "Ga", "Ga", "Ga", "As", "As", "As", "As", "As", "As", "Ga", "Ga", "Ga", "Ga", "Ga", "Ga", "P", "P", "P", "P", "P", "P", "Ga", "Ga", "Ga", "Ga", "Ga", "Ga", "As", "As", "As", "As", "As", "As", "Ga", "Ga", "Ga", "Ga", "Ga", "Ga", "P", "P", "P", "P", "P", "P", "Ga", "Ga", "Ga", "Ga", "Ga", "Ga", "Ta", "As", "As", "As", "As", "As", "P", "Ta", "Ta", "Ta", "Ta", "Ta", "Ta", "Ta", "Ta", "Ta", "Ta", "Ta", "Ta", "Ta", "Ta", "Ta", "Ta", "Ta", "Ta", "Ta", "Ta", "Ta", "Ta", "Ta", "Ta", "Ta", "Ta", "Ta", "Ta", "Ta", "Ta", "Ta", "Ta", "Ta", "Ta", "Ta", "Ta", "Ta", "Ta", "Ta", "Ta", "Ta", "Ta", "Ta", "Ta", "Ta", "Ta", "Ta", "Ta", "Ta"], "cartesian_positions_angstrom": [[2.942, 4.341, -16.723], [-9.932, 11.613, -16.528], [-7.154, 11.09, -16.406], [-4.313, 10.485, -16.333], [0.154, 4.891, -16.434], [-5.413, 5.966, -16.334], [-2.634, 5.363, -16.272], [1.527, 2.266, -15.359], [-2.953, 7.811, -15.097], [-1.212, 2.74, -15.158], [-8.571, 9.078, -15.05], [-5.798, 8.447, -14.993], [-7.494, 13.59, -15.026], [-0.104, 7.169, -14.884], [0.058, 0.399, -14.523], [-3.43, 10.234, -13.686], [-4.519, 5.771, -13.714], [-6.237, 11.049, -13.703], [1.313, 4.462, -13.749], [-9.386, 11.67, -13.603], [-1.732, 5.089, -13.557], [-9.3, 14.096, -12.958], [-2.311, 2.744, -12.844], [-6.069, 13.352, -12.904], [-2.006, 7.632, -12.753], [0.066, 1.942, -12.548], [-5.628, 7.67, -12.497], [-7.613, 9.11, -12.324], [-7.578, 15.215, -11.586], [-5.02, 10.833, -11.395], [-3.766, 4.254, -11.464], [-7.819, 11.635, -11.252], [-0.15, 4.362, -11.307], [-3.727, 7.783, -11.034], [-0.012, 2.127, -9.926], [-7.875, 9.551, -9.749], [-0.01, 6.19, -9.8], [-7.811, 13.593, -9.776], [-3.975, 9.712, -9.58], [-3.876, 5.864, -9.614], [1.938, 1.989, -8.403], [-1.953, 2.026, -8.388], [-9.815, 9.776, -8.293], [-5.973, 9.741, -8.223], [-5.863, 5.934, -8.242], [-1.896, 5.935, -8.242], [-5.905, 11.757, -6.938], [-9.836, 11.801, -7.003], [-1.968, 7.889, -6.926], [-5.909, 7.834, -6.878], [1.976, 3.957, -7.021], [-1.937, 3.941, -6.952], [-7.861, 7.862, -5.61], [-7.861, 11.792, -5.61], [-3.93, 3.931, -5.61], [-3.93, 7.862, -5.61], [0.0, 0.0, -5.61], [0.0, 3.931, -5.61], [-7.861, 9.827, -4.171], [-7.861, 13.758, -4.171], [-3.93, 5.896, -4.171], [-3.93, 9.827, -4.171], [0.0, 1.965, -4.171], [0.0, 5.896, -4.171], [-5.896, 13.758, -2.731], [-9.826, 13.758, -2.731], [-1.965, 9.827, -2.731], [-5.896, 9.827, -2.731], [1.965, 5.896, -2.731], [-1.965, 5.896, -2.731], [-5.896, 11.792, -1.39], [-9.826, 11.792, -1.39], [-1.965, 7.862, -1.39], [-5.896, 7.862, -1.39], [1.965, 3.931, -1.39], [-1.965, 3.931, -1.39], [-7.861, 7.862, -0.048], [-7.861, 11.792, -0.048], [-3.93, 3.931, -0.048], [-3.93, 7.862, -0.048], [0.0, 0.0, -0.048], [0.0, 3.931, -0.048], [-7.861, 9.827, 1.39], [-7.861, 13.758, 1.39], [-3.93, 5.896, 1.39], [-3.93, 9.827, 1.39], [0.0, 1.965, 1.39], [0.0, 5.896, 1.39], [-5.896, 13.758, 2.83], [-9.826, 13.758, 2.83], [-1.965, 9.827, 2.83], [-5.896, 9.827, 2.83], [1.965, 5.896, 2.83], [-1.965, 5.896, 2.83], [-5.896, 11.792, 4.172], [-9.826, 11.792, 4.172], [-1.965, 7.862, 4.172], [-5.896, 7.862, 4.172], [1.965, 3.931, 4.172], [-1.965, 3.931, 4.172], [-7.861, 7.862, 5.513], [-7.861, 11.792, 5.513], [-3.93, 3.931, 5.513], [-3.93, 7.862, 5.513], [0.0, 0.0, 5.513], [0.0, 3.931, 5.513], [-7.945, 9.824, 6.9], [-7.91, 13.763, 6.945], [-3.886, 5.893, 6.967], [-3.895, 9.827, 6.956], [-0.008, 1.964, 6.972], [0.041, 5.904, 6.958], [-5.965, 9.862, 8.243], [-9.895, 9.834, 8.378], [-1.897, 5.92, 8.407], [-5.832, 5.925, 8.424], [-9.848, 13.756, 8.431], [1.981, 5.887, 8.45], [-5.877, 7.973, 9.642], [-6.009, 11.755, 9.653], [-1.897, 3.967, 9.759], [-9.828, 11.762, 9.743], [1.972, 3.913, 9.848], [-1.857, 7.855, 9.871], [-3.964, 11.286, 10.74], [-3.954, 8.808, 10.861], [-7.881, 11.266, 11.101], [-3.711, 4.692, 11.143], [-7.81, 15.536, 11.201], [-0.0, 4.08, 11.26], [-2.302, 7.21, 12.445], [-4.952, 7.622, 12.861], [-7.23, 13.022, 12.881], [-0.88, 2.043, 12.921], [0.188, 6.708, 12.935], [-8.113, 8.237, 13.045], [-9.998, 13.406, 13.029], [-2.858, 9.652, 13.746], [-8.382, 10.768, 13.765], [-1.113, 4.608, 13.809], [-3.925, 5.255, 13.787], [1.636, 3.985, 13.792], [-11.241, 11.434, 13.842], [-5.708, 10.062, 13.891], [-1.454, 7.07, 15.19], [-5.986, 12.59, 15.19], [1.345, 6.498, 15.242], [-8.766, 13.202, 15.228], [0.226, 2.009, 15.306], [-4.205, 7.596, 15.336], [-7.064, 8.082, 15.389], [-7.452, 10.578, 16.517], [-0.149, 4.466, 16.529], [-2.938, 5.008, 16.565], [-4.677, 9.99, 16.579], [-1.821, 9.457, 16.591], [2.645, 3.872, 16.539], [-10.255, 11.133, 16.531], [-0.513, 6.892, 17.908], [-1.645, 2.438, 17.92], [-3.303, 7.419, 18.008], [-5.003, 12.461, 17.921], [-6.105, 7.961, 18.01], [-7.805, 13.02, 17.88], [1.172, 1.84, 17.926], [-2.014, 4.857, 19.329], [0.755, 4.347, 19.28], [-4.795, 5.374, 19.341], [-6.511, 10.444, 19.292], [-3.694, 9.866, 19.342], [-9.304, 11.007, 19.209], [3.57, 3.738, 19.222], [0.423, 6.74, 20.736], [-0.739, 2.311, 20.641], [-2.349, 7.29, 20.749], [-7.993, 8.419, 20.67], [-5.164, 7.862, 20.714], [-6.868, 12.931, 20.559], [-9.721, 13.527, 20.509], [-1.094, 4.7, 22.121], [1.688, 4.205, 22.0], [-3.902, 5.271, 22.077], [-5.567, 10.341, 22.069], [-2.76, 9.792, 22.1], [-8.377, 10.886, 21.927], [-11.212, 11.524, 21.842]]}}, {"contact_face": "(110)", "contact_strains_percent": [3.0, -2.9], "area_angstrom2": 46.3, "formula": "As15Ga27P16Ta34", "electron_barrier_eV": 1.13, "hole_barrier_eV": 0.68, "interface_energy_J_per_m2": 0.46, "rough_electron_barriers_at_the_semiconductors_upper_and_lower_faces_from_the_field_in_its_middle_eV": [1.38, 0.89], "k_mesh": [6, 4, 1], "largest_force_eV_per_angstrom": 0.205, "relaxation_settled": true, "thickest_mixed_layer_angstrom": 0.6, "contact_atoms": 34, "contact_atoms_over_3.6_angstrom_from_the_semiconductors": 16, "structure_from_the_learned_potential": {"lattice_angstrom": [[3.93, 3.931, 0.0], [-7.861, 3.931, 0.0], [-3.617, 1.523, 39.932]], "species": ["Ta", "Ta", "Ta", "Ta", "Ta", "Ta", "P", "Ta", "Ta", "Ta", "Ta", "Ta", "P", "P", "P", "Ga", "Ga", "Ga", "As", "As", "As", "Ga", "Ga", "Ga", "P", "P", "P", "Ga", "Ga", "Ga", "As", "As", "As", "Ga", "Ga", "Ga", "P", "P", "P", "Ga", "Ga", "Ga", "As", "As", "As", "Ga", "Ga", "Ga", "P", "P", "P", "Ga", "Ga", "Ga", "As", "As", "As", "Ga", "Ga", "Ga", "P", "P", "P", "Ga", "Ga", "Ga", "As", "As", "Ta", "Ta", "Ta", "Ta", "Ta", "As", "Ta", "Ta", "Ta", "Ta", "Ta", "Ta", "Ta", "Ta", "Ta", "Ta", "Ta", "Ta", "Ta", "Ta", "Ta", "Ta", "Ta", "Ta"], "cartesian_positions_angstrom": [[-5.138, 4.856, -16.685], [-3.24, 6.848, -16.666], [-2.375, 3.635, -16.648], [0.101, 2.194, -16.571], [2.042, 4.174, -16.547], [-0.483, 5.614, -16.499], [-4.165, 3.647, -14.768], [-2.432, 5.575, -14.287], [0.144, 0.488, -14.262], [-0.05, 3.683, -14.232], [-5.418, 6.094, -14.244], [-2.263, 2.041, -14.23], [-5.873, 3.77, -12.685], [1.984, 4.026, -12.609], [-1.932, 3.897, -12.468], [-7.796, 3.904, -11.21], [-3.975, 3.927, -11.198], [0.028, 3.943, -11.109], [-3.958, 5.886, -9.761], [0.018, 1.936, -9.751], [-3.926, 1.989, -9.727], [-1.979, 5.887, -8.311], [-1.947, 1.973, -8.304], [-5.906, 5.892, -8.291], [-5.897, 3.92, -6.964], [1.966, 3.934, -6.965], [-1.964, 3.931, -6.962], [-3.93, 3.931, -5.61], [0.0, 0.0, -5.61], [0.0, 3.931, -5.61], [-3.93, 5.896, -4.171], [0.0, 1.965, -4.171], [0.0, 5.896, -4.171], [-5.896, 5.896, -2.731], [-1.965, 1.965, -2.731], [-1.965, 5.896, -2.731], [-5.896, 3.931, -1.39], [1.965, 3.931, -1.39], [-1.965, 3.931, -1.39], [-3.93, 3.931, -0.048], [0.0, 0.0, -0.048], [0.0, 3.931, -0.048], [-3.93, 5.896, 1.39], [0.0, 1.965, 1.39], [0.0, 5.896, 1.39], [-5.896, 5.896, 2.83], [-1.965, 1.965, 2.83], [-1.965, 5.896, 2.83], [-5.896, 3.931, 4.172], [1.965, 3.931, 4.172], [-1.965, 3.931, 4.172], [-3.93, 3.931, 5.513], [0.0, 0.0, 5.513], [0.0, 3.931, 5.513], [-3.94, 5.896, 6.953], [0.008, 1.948, 6.955], [0.002, 5.911, 6.946], [-1.968, 5.954, 8.38], [-1.969, 1.902, 8.386], [1.971, 1.975, 8.416], [-1.872, 3.927, 9.615], [-6.074, 3.981, 9.799], [1.861, 3.89, 9.805], [-3.94, 3.97, 10.692], [-0.125, 3.54, 11.281], [-0.313, 0.407, 11.397], [-3.229, 5.822, 12.096], [-3.21, 2.098, 12.17], [-0.886, 2.267, 13.694], [1.086, 4.234, 13.95], [-1.434, 5.558, 13.94], [-3.595, 3.855, 13.998], [-4.075, 7.178, 14.053], [-6.126, 5.305, 14.266], [-1.232, 4.042, 16.218], [-3.203, 2.091, 16.221], [-5.792, 3.42, 16.256], [-0.564, 0.872, 16.301], [-3.819, 5.435, 16.298], [1.418, 2.87, 16.404], [-0.892, 2.493, 18.601], [-6.126, 5.088, 18.629], [-3.532, 3.771, 18.604], [1.068, 4.472, 18.651], [-4.157, 7.062, 18.638], [-1.562, 5.731, 18.628], [-0.549, 0.845, 20.979], [-5.822, 3.446, 20.999], [-3.203, 2.158, 20.974], [1.425, 2.809, 20.976], [-3.841, 5.412, 21.012], [-1.224, 4.124, 20.966]]}, "structure_relaxed_in_r2scan": {"lattice_angstrom": [[3.93, 3.931, 0.0], [-7.861, 3.931, 0.0], [-3.687, 1.52, 39.887]], "species": ["Ta", "Ta", "Ta", "Ta", "Ta", "Ta", "P", "Ta", "Ta", "Ta", "Ta", "Ta", "P", "P", "P", "Ga", "Ga", "Ga", "As", "As", "As", "Ga", "Ga", "Ga", "P", "P", "P", "Ga", "Ga", "Ga", "As", "As", "As", "Ga", "Ga", "Ga", "P", "P", "P", "Ga", "Ga", "Ga", "As", "As", "As", "Ga", "Ga", "Ga", "P", "P", "P", "Ga", "Ga", "Ga", "As", "As", "As", "Ga", "Ga", "Ga", "P", "P", "P", "Ga", "Ga", "Ga", "As", "As", "Ta", "Ta", "Ta", "Ta", "Ta", "As", "Ta", "Ta", "Ta", "Ta", "Ta", "Ta", "Ta", "Ta", "Ta", "Ta", "Ta", "Ta", "Ta", "Ta", "Ta", "Ta", "Ta", "Ta"], "cartesian_positions_angstrom": [[-5.079, 4.85, -16.744], [-3.157, 6.822, -16.664], [-2.357, 3.622, -16.673], [0.151, 2.189, -16.595], [2.092, 4.17, -16.57], [-0.43, 5.582, -16.545], [-4.196, 3.563, -14.814], [-2.48, 5.515, -14.28], [0.02, 0.369, -14.304], [0.032, 3.703, -14.274], [-5.413, 5.897, -14.228], [-2.212, 2.118, -14.242], [-5.984, 3.759, -12.63], [1.975, 3.982, -12.606], [-1.862, 3.892, -12.454], [-7.836, 3.942, -11.145], [-3.992, 3.979, -11.264], [0.064, 3.955, -11.085], [-3.965, 5.89, -9.749], [0.011, 1.966, -9.707], [-3.922, 2.034, -9.75], [-1.972, 5.896, -8.32], [-1.972, 1.989, -8.288], [-5.896, 5.888, -8.266], [-5.897, 3.918, -6.952], [1.963, 3.941, -6.957], [-1.964, 3.946, -6.955], [-3.93, 3.931, -5.61], [0.0, 0.0, -5.61], [0.0, 3.931, -5.61], [-3.93, 5.896, -4.171], [0.0, 1.965, -4.171], [0.0, 5.896, -4.171], [-5.896, 5.896, -2.731], [-1.965, 1.965, -2.731], [-1.965, 5.896, -2.731], [-5.896, 3.931, -1.39], [1.965, 3.931, -1.39], [-1.965, 3.931, -1.39], [-3.93, 3.931, -0.048], [0.0, 0.0, -0.048], [0.0, 3.931, -0.048], [-3.93, 5.896, 1.39], [0.0, 1.965, 1.39], [0.0, 5.896, 1.39], [-5.896, 5.896, 2.83], [-1.965, 1.965, 2.83], [-1.965, 5.896, 2.83], [-5.896, 3.931, 4.172], [1.965, 3.931, 4.172], [-1.965, 3.931, 4.172], [-3.93, 3.931, 5.513], [0.0, 0.0, 5.513], [0.0, 3.931, 5.513], [-3.932, 5.897, 6.948], [0.009, 1.952, 6.953], [0.001, 5.911, 6.943], [-1.964, 5.959, 8.383], [-1.971, 1.898, 8.387], [1.981, 1.982, 8.41], [-1.865, 3.927, 9.611], [-6.06, 3.987, 9.791], [1.878, 3.889, 9.816], [-3.931, 3.964, 10.708], [-0.115, 3.54, 11.263], [-0.262, 0.417, 11.373], [-3.203, 5.849, 12.075], [-3.212, 2.099, 12.173], [-0.893, 2.215, 13.645], [1.053, 4.199, 13.954], [-1.435, 5.557, 13.928], [-3.619, 3.886, 13.959], [-4.108, 7.181, 14.056], [-6.12, 5.278, 14.239], [-1.235, 4.056, 16.225], [-3.207, 2.088, 16.226], [-5.787, 3.416, 16.273], [-0.544, 0.858, 16.266], [-3.826, 5.416, 16.274], [1.428, 2.852, 16.408], [-0.891, 2.482, 18.539], [-6.117, 5.084, 18.611], [-3.52, 3.767, 18.572], [1.069, 4.458, 18.636], [-4.146, 7.052, 18.604], [-1.538, 5.724, 18.617], [-0.545, 0.833, 20.922], [-5.813, 3.438, 20.937], [-3.212, 2.143, 20.929], [1.428, 2.806, 20.922], [-3.833, 5.403, 20.941], [-1.239, 4.122, 20.896]]}}], "notes_on_the_results": {"notes": ["in cells 1, 2, 3 and 4 the two interfaces together are rich in the semiconductor's anions, as the search could choose among a face's endings and add atoms; a real contact with fewer to draw on could have another barrier", "in 2 of its 4 cells the two crystals have mixed, so the interface isn't abrupt: the barrier there is that of the mixed layer found, and not of the contact's own crystal and face, and the interface energy includes the heat of that reaction, as far as this thin cell and short search let it go", "the search could add or remove atoms at the chemical potentials given, as if from a reservoir, and the interface energy includes what that gained; had the two crystals been their only source, with pure elements left over or the alloy's proportions shifted, the same cells would give 0.54 J/m², or less if those elements reacted in turn", "along (001) this ordered alloy is a stack of pure planes, and the search tried only three of each face's four endings, so which parent compound's layer meets the contact, and a surplus of up to a plane, may come from that limit or from only a slight preference"]}, "run_times": ["structure search with the learned potential PET-MAD, 8 runs (92 to 186 atoms): 423 to 766 s each on 16 vCPUs (AMD EPYC).", "r²SCAN relaxation in our DFT code, 4 runs (92 to 186 atoms): 132 to 1,137 s each on 16 vCPUs (Intel Xeon).", "r²SCAN single point in our DFT code (123 atoms): 1,100 s on 16 vCPUs (Intel Xeon).", "r²SCAN single point in our DFT code, 2 runs (92 to 148 atoms): 194 to 353 s each on 16 vCPUs (Intel Xeon).", "r²SCAN single point in our DFT code (186 atoms): 194 s on 60 vCPUs (Intel Xeon)."]}